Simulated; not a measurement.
{"reaction": "Sr(Me-amd)2 + H2O → Sr(OH)(Me-amd) + HMe-amd", "what": "Exchange of Me-amd in bis(N,N'-dimethylacetamidinato)strontium with H2O, in the gas", "ligands": {"Me-amd": "N,N'-dimethylacetamidinato", "OH": "hydroxo"}, "about": "Each species is calculated as one uncharged molecule in vacuum, in its lowest form found, whatever its form in a real solid, liquid or vapour. Molecules are chosen to fill series, and some have never been made.", "series": ["Exchange of Me-amd in M(Me-amd)2 with H2O, in the gas", "Exchange of X in SrX2 with H2O, in the gas"], "method": {"program": "The DFT code, in Gaussian basis sets, with all electrons and scalar relativity (X2C).", "structures": "Shapes, conformers and spins were searched with the learned potential OrbMol-v2. The lowest few of each spin were then relaxed in PBE0-D3(BJ), which also gave the harmonic vibrations. That used x2c-TZVPPall on C and H, and the energies' basis on other atoms.", "energies": "Single points on those structures, each with a search for lower electronic states, in x2c-TZVPPall (quadruple zeta from K on) with added diffuse functions, and with no counterpoise correction. Open shells are unrestricted, and so is a singlet where that lowers it. Each species has the spin that is lowest in ωB97M-V, which is the main method. ωB97M(2) is a double hybrid.", "CCSD(T)": "On restricted Hartree–Fock orbitals, in x2c-TZVPPall, plus MP2's change on going to x2c-QZVPPall with added diffuse functions. Hf to Hg instead have cc-pwCVTZ-PP and cc-pwCVQZ-PP, with core potentials. The valence is correlated, with any shells just under it, and the rest is frozen. It isn't extrapolated to a complete basis.", "thermal_terms": "An ideal gas at 1 bar, of rigid rotors with PBE0-D3(BJ)'s unscaled harmonic vibrations. The entropy of modes under about 100 cm⁻¹ is damped by Grimme's formula. Only one conformer counts, so entropies and free energies of floppy molecules are rough. All the methods share these terms, and the spin–orbit shift.", "charges_and_bond_orders": "Intrinsic charges and spin populations come from the DFT code's own form of intrinsic atomic orbitals, and bond orders are Wiberg–Mayer indices in similar orbitals.", "spin_orbit_coupling": "Its shift is that of self-consistent two-component PBE0, in a triple-zeta basis with spin–orbit core potentials on heavy atoms. A light degenerate radical has its first-order lowering instead, and a free F, Cl or Br atom has its hydride's shift plus that lowering (an atom's from the DFT code's built-in PBE atom)."}, "check_against_measurements": "This reaction counts as unchecked, as the check had too few cases like it. On 30 measured exchange enthalpies (nearly all the mean, per ligand, of replacing all of a centre's halides, methyls or hydrides with HF or water), ωB97M-V is off by a mean of 5 kJ/mol (11%), and passes the marks that were set beforehand.", "check_of_the_search": "Of 139 random reactions that were searched again, with 2.5 times the effort and other random starts, 0 of 263 species and 2 of 32 saddles came out over 4 kJ/mol lower. The largest fall in a barrier was 41 kJ/mol (13%). The reaction enthalpies moved by a mean of 0.1 kJ/mol (0.04%). That leaves out 1 whose repeat hadn't ended.", "products_less_reactants": {"enthalpy_at_298_K_kJ_per_mol": {"ωB97M-V": 32.0, "PBE0-D3(BJ)": 35.3, "r²SCAN-D4": 31.5, "ωB97M(2)": 35.2, "CCSD(T)": 43.1}, "agreement": "The 5 values agree on its sign. They span 12 kJ/mol, or 36% of ωB97M-V's.", "its_parts_kJ_per_mol": {"ωB97M-V electronic energy": 29.6, "spin–orbit shift": 0.0, "PBE0-D3(BJ) zero-point energy": 6.1, "heating to 298 K": -3.7}, "PBE0-D3(BJ)_entropy_at_298_K_J_per_mol_K": 52, "ωB97M-V_Gibbs_energy_at_1_bar_kJ_per_mol": {"298 K": 16, "500 K": 4, "700 K": -8}, "D3(BJ)_dispersion's_part_of_PBE0's_value_kJ_per_mol": 6.0}, "barrier": {"path": "One step, in the reactant's spin, in which one molecule of the co-reactant binds to the centre, and passes a hydrogen to the leaving ligand's donor atom. No other mechanism was searched, and one may be faster. Any complex of the two reactants isn't calculated here. Where a Lewis acid meets a base such as NH3 or H2O, the barrier from their complex can be higher by 100 kJ/mol or more.", "search": "It's the lowest found in 24 tries with the learned potential OrbMol-v2, refined in PBE0-D3(BJ). Only the potential's own saddle, which lies close by, was followed downhill to both sides.", "check_against_measurements": "This kind of step is unchecked, as the check had no such case. A check on 9 measured activation energies (of β-hydride elimination from alkyls of B, Al and Ga, and of the decay of SiH4, Si2H6 and GeH4) missed its marks, as only 5 gave a saddle in PBE0. With ωB97M-V added for such saddles, 9 of the same cases give one, and ωB97M-V is off by a mean of 10 kJ/mol (6.3%), and most on Si2H6, whose saddle lies under its products. Its changes between like molecules are 83% off, and too few are clear for a verdict.", "notes": ["The saddle lies below the separate reactants, which first bind to each other.", "In enthalpy the saddle lies below the separate products, so parting those takes more than this barrier."], "from_the_separate_reactants_to_the_saddle_without_tunnelling": {"enthalpy_at_298_K_kJ_per_mol": {"ωB97M-V": -68.5, "PBE0-D3(BJ)": -74.8, "r²SCAN-D4": -80.9, "ωB97M(2)": -67.9, "CCSD(T)": -68.5}, "agreement": "The 5 values agree on its sign. They span 13 kJ/mol, or 19% of ωB97M-V's.", "its_parts_kJ_per_mol": {"ωB97M-V electronic energy": -62.2, "spin–orbit shift": 0.0, "PBE0-D3(BJ) zero-point energy": -2.0, "heating to 298 K": -4.3}, "PBE0-D3(BJ)_entropy_at_298_K_J_per_mol_K": -134, "ωB97M-V_Gibbs_energy_at_1_bar_kJ_per_mol": {"298 K": -29, "500 K": -1, "700 K": 27}, "D3(BJ)_dispersion's_part_of_PBE0's_value_kJ_per_mol": -8.1}, "saddle_in_PBE0-D3(BJ)": {"imaginary_wavenumber_cm⁻¹": 539, "breaking": [{"bond": "O–H", "length_Å": 1.167, "order": 0.47}, {"bond": "Sr–N", "length_Å": 2.904, "order": 0.04}], "forming": [{"bond": "N–H", "length_Å": 1.324, "order": 0.4}, {"bond": "Sr–O", "length_Å": 2.388, "order": 0.14}], "moving_hydrogen's_intrinsic_charge_e": 0.32, "centre's_intrinsic_charge_e": 1.8, "atoms_Å": "Sr 0.000 0.000 0.000; C 2.828 1.739 -2.513; N 2.334 0.814 -1.526; C 2.625 -0.490 -1.584; C 3.600 -1.022 -2.598; N 2.025 -1.300 -0.742; C 2.378 -2.696 -0.742; H 2.536 1.476 -3.536; H 3.920 1.855 -2.499; H 2.402 2.721 -2.301; H 3.100 -1.714 -3.279; H 4.068 -0.238 -3.186; H 4.383 -1.591 -2.093; H 1.751 -3.225 -0.023; H 3.421 -2.873 -0.444; H 2.234 -3.185 -1.714; C -3.102 0.020 -2.122; N -2.264 -0.239 -0.982; C -2.746 -0.886 0.071; C -4.170 -1.376 0.136; N -1.926 -1.099 1.097; C -2.417 -1.797 2.252; H -3.973 0.650 -1.894; H -2.520 0.556 -2.875; H -3.478 -0.891 -2.608; H -4.738 -1.138 -0.758; H -4.678 -0.939 0.998; H -4.186 -2.459 0.279; H -3.252 -1.285 2.754; H -1.616 -1.883 2.989; H -2.758 -2.820 2.037; O 1.434 1.830 0.545; H 1.980 1.405 -0.395; H 1.999 2.398 1.063"}}, "rates": {"method": "Transition-state theory for this one path, with no tunnelling or recrossing, for a free precursor molecule in 100 Pa of the co-reactant. It's capped where the step or its reverse would outrun the collisions of hard spheres 5 Å across. Where the two bind by over about 90 kJ/mol, most of the precursor can be held as their complex, and reacts more slowly than this. It's the forward rate alone, in the high-pressure limit, so a small molecule at a reactor's pressure can be far slower, and a surface far faster. The rates aren't checked against measurements, and an error of 10 kJ/mol changes one 8-fold at 300 °C. The methods share their entropies, whose error can be tenfold too, and isn't in the spread.", "200 °C": {"log10_of_the_rate_per_s": {"ωB97M-V": 6.0, "PBE0-D3(BJ)": 5.7, "r²SCAN-D4": 6.1, "ωB97M(2)": 5.7, "CCSD(T)": 4.8}, "spread_across_methods_in_powers_of_ten": 1.3, "in_ωB97M-V": {"set_by": "the products' parting", "ΔH_kJ_per_mol": 31, "log10_of_the_prefactor_of_exp(−ΔH/RT)_per_s": 9.5}}, "300 °C": {"log10_of_the_rate_per_s": {"ωB97M-V": 6.7, "PBE0-D3(BJ)": 6.4, "r²SCAN-D4": 6.7, "ωB97M(2)": 6.4, "CCSD(T)": 5.7}, "spread_across_methods_in_powers_of_ten": 1.1, "in_ωB97M-V": {"set_by": "the products' parting", "ΔH_kJ_per_mol": 31, "log10_of_the_prefactor_of_exp(−ΔH/RT)_per_s": 9.5}}, "400 °C": {"log10_of_the_rate_per_s": {"ωB97M-V": 6.9, "PBE0-D3(BJ)": 6.9, "r²SCAN-D4": 6.9, "ωB97M(2)": 6.9, "CCSD(T)": 6.3}, "spread_across_methods_in_powers_of_ten": 0.6, "at the cap that the reactants' meeting sets": ["ωB97M-V", "r²SCAN-D4"]}}, "species": [{"species": "Sr(Me-amd)2", "name": "bis(N,N'-dimethylacetamidinato)strontium", "formula": "C8H18N4Sr", "spin": "singlet", "starts_relaxed": {"by the learned potential": 32, "by DFT, until clearly higher": 1}, "in_PBE0-D3(BJ)": {"bonds_to_the_centre": [{"ligand": "Me-amd", "count": 2, "binds": "by 2 of its 2 possible donor atoms", "distances_Å": {"Sr–N": [2.477, 2.48]}, "sum_of_those_bonds'_orders": 0.34, "ligand's_intrinsic_charge_e": -0.9}], "angles_degrees": {"N–Sr–N": [55, 142]}, "centre's_charge_e": {"intrinsic": 1.79, "Bader": 1.64}, "dipole_moment_D": 0.02, "highest_filled_level_eV": -5.18, "orbital_gap_eV": 4.66, "zero_point_energy_kJ_per_mol": 683.8, "entropy_at_298_K_J_per_mol_K": 567, "strongest_harmonic_infrared_bands_[cm⁻¹,km/mol]": [[1227, 223], [1430, 398], [1574, 1101], [2969, 542], [3090, 154]], "atoms_Å": "Sr 0.000 0.000 0.000; C 2.763 2.434 -0.762; N 2.096 1.167 -0.626; C 2.735 0.040 -0.920; C 4.163 0.026 -1.403; N 2.076 -1.107 -0.777; C 2.744 -2.340 -1.087; H 3.081 2.656 -1.791; H 3.649 2.537 -0.120; H 2.075 3.231 -0.472; H 4.225 -0.466 -2.375; H 4.587 1.022 -1.492; H 4.783 -0.555 -0.718; H 2.063 -3.174 -0.909; H 3.636 -2.524 -0.471; H 3.065 -2.414 -2.137; C -3.512 0.143 -1.339; N -2.452 0.062 -0.371; C -2.733 -0.022 0.924; C -4.149 -0.036 1.441; N -1.718 -0.097 1.781; C -1.996 -0.190 3.187; H -4.147 1.033 -1.223; H -3.077 0.201 -2.339; H -4.177 -0.732 -1.338; H -4.887 0.051 0.649; H -4.299 0.783 2.147; H -4.337 -0.961 1.991; H -2.538 0.680 3.587; H -1.055 -0.251 3.737; H -2.580 -1.080 3.462"}}, {"species": "H2O", "name": "water", "formula": "H2O", "smiles": "O", "spin": "singlet"}, {"species": "Sr(OH)(Me-amd)", "name": "(N,N'-dimethylacetamidinato)(hydroxo)strontium", "formula": "C4H10N2OSr", "spin": "singlet", "starts_relaxed": {"by the learned potential": 32, "by DFT, until clearly higher": 1}, "in_PBE0-D3(BJ)": {"bonds_to_the_centre": [{"ligand": "OH", "count": 1, "distances_Å": {"Sr–O": 2.158}, "bond_order": 0.34, "relaxed_force_constant_N_per_m": 195, "ligand's_intrinsic_charge_e": -0.97}, {"ligand": "Me-amd", "count": 1, "binds": "by 2 of its 2 possible donor atoms", "distances_Å": {"Sr–N": [2.469, 2.474]}, "sum_of_those_bonds'_orders": 0.36, "ligand's_intrinsic_charge_e": -0.89}], "angles_degrees": {"N–Sr–N": [55], "N–Sr–O": [142]}, "centre's_charge_e": {"intrinsic": 1.85, "Bader": 1.65}, "dipole_moment_D": 2.67, "highest_filled_level_eV": -5.38, "orbital_gap_eV": 4.55, "zero_point_energy_kJ_per_mol": 373.9, "entropy_at_298_K_J_per_mol_K": 448, "strongest_harmonic_infrared_bands_[cm⁻¹,km/mol]": [[403, 133], [497, 217], [1430, 206], [1571, 559], [2973, 248]], "atoms_Å": "Sr 0.000 0.000 0.000; O 0.696 -0.154 -2.037; H 1.090 -0.241 -2.899; C -0.011 -2.424 2.869; N 0.078 -1.163 2.182; C 0.415 -0.063 2.846; C 0.695 -0.072 4.326; N 0.510 1.076 2.163; C 0.895 2.276 2.855; H 0.930 -2.734 3.344; H -0.789 -2.448 3.644; H -0.266 -3.204 2.148; H 1.737 0.199 4.510; H 0.083 0.679 4.830; H 0.506 -1.038 4.784; H 0.962 3.097 2.140; H 1.874 2.204 3.348; H 0.174 2.586 3.625"}}, {"species": "HMe-amd", "name": "N,N'-dimethylacetamidine", "formula": "C4H10N2", "smiles": "CN=C(C)NC", "spin": "singlet"}], "run_times": ["search over shapes, conformers and spins, with the learned potential OrbMol-v2, 4 runs (3 to 31 atoms): 13 to 234 s each on 4 vCPUs (AMD EPYC).", "PBE0-D3(BJ) relaxations and vibrations, in the DFT code (31 atoms): 364 s on 16 vCPUs (Intel Xeon).", "single points in four functionals, with PBE0's charges and bond orders, in the DFT code, 2 runs (31 to 34 atoms): 230 to 282 s each on 16 vCPUs (AMD EPYC).", "PBE0-D3(BJ) relaxations and vibrations, in the DFT code, 2 runs (3 to 16 atoms): 7 to 44 s each on 4 vCPUs (AMD EPYC).", "single points in four functionals, with PBE0's charges and bond orders, in the DFT code, 2 runs (3 to 16 atoms): 13 to 51 s each on 4 vCPUs (AMD EPYC).", "PBE0-D3(BJ) relaxations and vibrations, in the DFT code (18 atoms): 201 s on 8 vCPUs (AMD EPYC).", "single points in four functionals, with PBE0's charges and bond orders, in the DFT code (18 atoms): 233 s on 8 vCPUs (Intel Xeon).", "PBE0 single points without and with spin–orbit coupling, in the DFT code, 2 runs (31 to 34 atoms): 30 to 32 s each on 16 vCPUs (AMD EPYC).", "CCSD(T) in a triple-zeta basis, and MP2 in a quadruple-zeta one, in the DFT code, 2 runs (31 to 34 atoms): 49 to 66 s each on one H200.", "PBE0 single points without and with spin–orbit coupling, in the DFT code, 2 runs (3 to 16 atoms): 3 to 6 s each on 4 vCPUs (AMD EPYC).", "CCSD(T) in a triple-zeta basis, and MP2 in a quadruple-zeta one, in the DFT code (3 atoms): 3 s on 4 vCPUs (AMD EPYC).", "PBE0 single points without and with spin–orbit coupling, in the DFT code (18 atoms): 13 s on 8 vCPUs (AMD EPYC).", "CCSD(T) in a triple-zeta basis, and MP2 in a quadruple-zeta one, in the DFT code, 2 runs (16 to 18 atoms): 42 to 661 s each on 16 vCPUs (AMD EPYC).", "search for the saddle point, with the learned potential OrbMol-v2 (34 atoms): 462 s on 4 vCPUs (Intel Xeon).", "PBE0-D3(BJ) saddle search and vibrations, in the DFT code (34 atoms): 316 s on 16 vCPUs (AMD EPYC)."]}